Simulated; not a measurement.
{"formula": "WMnRuGa", "space_group": "F-43m", "property": "Bader charges", "method": {"name": "r²SCAN, with Bader's analysis of the density", "program": "our DFT code", "known_error": "In our tests on over 100 crystals, our DFT code's and VASP's mean charges of an element differed by 0.01 e in the median, and by about 0.3 e at most, in perchlorates, where our DFT code's match a calculation with all the electrons."}, "notes": ["A Bader charge is not an oxidation state: in a salt it's usually smaller, and in an alloy it also counts how the atoms share the space.", "Our own script averages the atoms' charges, and gives any maximum of the density on a bond between two like atoms of a non-metal or metalloid to those atoms.", "Electrons between the atoms, as in an electride, count as an atom's unless the density has a maximum there.", "The values leave out spin–orbit coupling."], "structure": {"cell": {"a": 5.985}, "sites": [["W", "4a", 0, 0, 0], ["Mn", "4c", 0.25, 0.25, 0.25], ["Ru", "4d", 0.75, 0.75, 0.75], ["Ga", "4b", 0.5, 0.5, 0.5]], "relaxed_in": "r²SCAN", "starting_structure": "a calculated one from the Open Quantum Materials Database"}, "values": {"mean_charges_e": {"W": 0.57, "Mn": 0.05, "Ru": -0.9, "Ga": 0.28}, "mean_basin_volumes_Å3": {"W": 14.5, "Mn": 11.3, "Ru": 16.2, "Ga": 11.5}}, "ground_state": {"method": "r²SCAN", "program": "our DFT code", "energy_above_hull_meV_per_atom": 166, "magnetic_order": "none"}, "run_times": {"this_property": ["Our DFT code, r²SCAN single point with Bader charges (4 atoms, 16×16×16 k-mesh): 31 s on 4 vCPUs (Intel Xeon)."]}}